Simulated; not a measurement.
{"formula": "Cd2GeP4", "space_group": "Pnma", "property": "point defect", "of": {"defect": "C on P's site", "site": ["P", "8d", 0.0433, 0.5151, 0.6708]}, "method": {"name": "HSE06 supercell at one k-point, with the atoms held where r²SCAN left them after a search in PBEsol, and corrected for its size", "program": "VASP 6.6.1, with our DFT code for the band gap and the permittivities, and pydefect 0.10.1 for the correction"}, "notes": ["Only the nearest neighbours are listed, so longer bonds may be left out."], "caution": "Some of these results are doubtful; see the notes after them.", "values": {"host_band_gap_eV": 1.26, "stable_charges": [0, -1], "transition_levels": [{"charges": "0/-1", "above_valence_band_eV": null, "below_conduction_band_eV": null}]}, "structure": {"cell": {"a": 7.056, "b": 7.043, "c": 12.35}, "sites": [["Cd", "8d", 0.0914, 0.0185, 0.1331], ["Ge", "4c", 0.418, 0.25, 0.9206], ["P", "4c", 0.0959, 0.25, 0.4168], ["P", "4c", 0.0992, 0.25, 0.9621], ["P", "8d", 0.0433, 0.5151, 0.6708]], "relaxed_in": "r²SCAN", "starting_structure": "a guess, made by putting other elements into another crystal's structure, and relaxing or resizing it with learned potentials"}, "ground_state": {"method": "r²SCAN", "program": "our DFT code", "energy_above_hull_meV_per_atom": 31, "magnetic_order": "none"}, "notes_on_the_results": {"notes": ["Charges from +1 to −1 were calculated, in a supercell of 56 atoms whose images lie 10.0 Å apart. There, at one mean-value k-point, away from Γ, VASP relaxed ten defect structures with PBEsol, and then, with r²SCAN, the best at each charge that the defect held. A relaxation stops, often at its first step in the second functional, once it is predicted to gain under 4 meV more in the first or 8 meV in the second, and that gain is counted. One that runs out of steps may have up to 50 meV left. The size correction (after Kumagai and Oba) uses a static permittivity of 13.5 to 15.4 by axis. Of three sites it is on the one that is lowest at a charge of −1, by 0.07 and 0.47 eV in PBEsol. Its other charges were started only there, and on another site its levels may differ.", "VASP then ran HSE06 on two of the defect's structures and on the perfect cell, with the atoms held. Those are the states that were stable in r²SCAN or might become so, and the hybrid hasn't tested any other charge. The valence-band top is the perfect cell's highest level, moved by r²SCAN's step from its k-point to the true top, and the gap of 1.3 eV is HSE06's by our DFT code.", "A carrier is widely spread in the hybrid. In so small a cell its exchange with itself and the size correction then make its level too deep, so that isn't settled. In our tests such acceptors came out 0.15 to 0.35 eV deeper than measured.", "As the Fermi level rises through the gap, the defect's charge goes from 0 to −1. (0/−1) isn't settled, and came out 0.25 eV above the valence-band top and 1.02 eV below the conduction-band bottom. No positive state was found to be stable in the gap.", "Counting from the valence-band top, the study from r²SCAN's energies, in the same gap, has (0/−1) shallow, about 0.04 eV from the valence-band top by a hydrogen-like model.", "At a charge of −1, it has 1 P at 1.82 Å, 1 Ge at 2.00 Å and 2 Cd at 2.29 Å, where P had 1 P at 2.21 Å, 1 Ge at 2.35 Å and 2 Cd at 2.61 Å. At a charge of 0, with one unpaired electron, it has 1 P at 1.81 Å, 1 Ge at 2.00 Å and 2 Cd at 2.30 Å, where P had 1 P at 2.21 Å, 1 Ge at 2.35 Å and 2 Cd at 2.61 Å.", "At a charge of 0 a carrier has a wide orbital, which in so small a cell gains up to 0.11 eV too much by exchange with itself, so it may be bound that much less.", "The remaining notes are on the crystal's structure and ground state.", "At its size, the gap in r²SCAN is typically 20 to 40% too narrow, by our tests, and can be under half the real one."], "on_the_method": {"known_error": "Only two deep acceptors' levels were checked, which were 0.06 and 0.13 eV deeper than measured."}}, "run_times": {"this_property": ["Our DFT code, r²SCAN single point (28 atoms, 18 k-points): 19 s on 4 vCPUs (AMD EPYC).", "Our DFT code, HSE06 single point with band energies (28 atoms, 24 k-points, bands at 6 k-points): 4.4 min on 32 vCPUs (AMD EPYC).", "Our DFT code, r²SCAN single point with band energies (28 atoms, 32 k-points, bands at 4 k-points): 36 s on 4 vCPUs (AMD EPYC).", "Our DFT code, r²SCAN DFPT Γ-point phonons, permittivity and Born charges with their ground state (28 atoms, 48 k-points, 320-point k-mesh for the density and further k-points of its own for the field's response): 7.6 min on 16 vCPUs (AMD EPYC).", "pydefect, finite-size charge corrections, 10 runs: 2 s each on 4 vCPUs (Intel Xeon), summing to 20 s.", "Its runs, timed or not, include those on the perfect crystal, and the semilocal search for the defect's structures."]}}